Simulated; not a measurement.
{"material": "amorphous SiO₂/largely crystalline HfO₂ with an oxide layer of 75% Nb and 25% Al", "family": "dipole layers between amorphous silica and largely crystalline hafnia", "design": {"dopant": "Nb", "codopant": "Al", "share": 25}, "added_cations_1e14_per_cm2": {"Al": 1.81, "Nb": 5.44}, "method": "Learned potentials made this structure. NEP89 quenched the two films, and PET-MAD relaxed them, and then, with every mass set to 25 u, melted the middle of the stack at 5000 K, held it at 3200 K for 4.5 ps, cooled it to 1400 K in 9 ps and then to 100 K, and relaxed it. r²SCAN at 500 eV (PAW, Γ point, dipole correction) then relaxed it for up to 12 steps, towards 0.12 eV/Å. Atoms tagged 0 stayed where the potentials put them, and those tagged 2 moved as one body. The undoped stacks' and crystalline oxides' values were calculated beforehand in the DFT code, with the same PAW files. A threshold shift is the vacuum step of a blank, which is the same stack with a layer of HfO₂, less this stack's.", "check_against_measurements": "This method missed its check: for six elements, differences between mean shifts were 0.32 V off, where 0.25 was allowed and predicting no change gives 0.44. That supports a large change's direction, and not its size. The other quantities are unchecked. Measured with Al alone, in other stacks: +40 mV for each 10¹⁴/cm² (Suarez-Segovia et al., IEEE Electron Device Letters), and +0.12 V for 0.56 nm of its oxide (Zheng et al., IEEE Transactions on Electron Devices, 2022). No measured shift was compared for Nb.", "limits": "There is no silicon channel, gate metal or fixed charge, and the layer was put at the interface by hand. The potentials have no explicit long-range electrostatics. PET-MAD's energies favour large dipoles more than r²SCAN's do, so it probably exaggerates differences between layers. The slab's free faces can set its gap. The melt's height is fixed by an assumed volume for each oxide, which the added thickness mostly repeats.", "note": "This is one small glass. Its step scatters from glass to glass by 0.6 to 1.2 V, depending on the layer, so only the mean of many is a prediction. A state's shares are as the DFT code divides it among the atoms, and another division would give other shares.", "zero_of_the_shifts": "The blank only adds HfO₂ to HfO₂, which should shift nothing, yet its vacuum step lies 0.26 ± 0.05 V from that of the stack with no layer, for an unknown cause. So the zero of these shifts is unsure by about that much, and those from the blank were mostly more negative than the measured ones. This layer's mean shift is negative from the blank and positive from the stack with no layer, so the calculation doesn't show which way it moves a threshold.", "threshold_shift_of_all_cells_V": {"mean": -0.023, "standard_error": 0.067, "cells": 127, "mean_from_the_stack_with_no_layer": 0.238}, "r2SCAN": {"vacuum_step_hafnia_less_silica_eV": -1.685, "slab_gap_eV": 3.509, "highest_filled_state_shares": {"Si": 0.0, "O": 0.95, "Hf": 0.04, "Al": 0.0, "Nb": 0.0}, "lowest_empty_state_shares": {"Si": 0.02, "O": 0.32, "Hf": 0.02, "Al": 0.0, "Nb": 0.64}, "threshold_shift_V": -0.099, "largest_force_left_eV_per_angstrom": 0.102, "dopants": {"Al": {"effective_coordination_number": 4.43, "oxygen_bond_angstrom": 1.793, "share_of_its_oxygens_on_Si": 0.12, "share_of_its_oxygens_on_Hf": 0.5}, "Nb": {"effective_coordination_number": 4.4, "oxygen_bond_angstrom": 1.9, "share_of_its_oxygens_on_Si": 0.48, "share_of_its_oxygens_on_Hf": 0.32}}, "Si_O_Si_bridges": 41, "oxygens_on_one_Si": 14, "O_O_bonds": 0}, "structure_from_the_learned_potentials": {"cell_angstrom": [10.5, 10.5, 29.0], "elements": "Si Si Si O O Si O Si O O O O O Si O Si O Si O O O Si O O Si O O O O O Si Si Si O Si Si O Si O O O O Si O Si O O O O O Si Si O O O Si Si O O O Si O O Si O O O O O O O O O O Hf O Hf Hf Hf O O Hf O O O O O O Hf Hf O Hf Hf O O Hf Hf O O Hf Hf Hf O O O Hf O Hf O Hf Hf O O O O O Hf O O Hf O O O O O O O O O O Hf O O O O O Hf O O Hf O O O Hf Al O O Nb O O O Al O O O Nb O Nb Nb O O Nb O O O Nb O O O O", "tags": "01111111100001010101110111110010001100111110011111000000000100001001011121112222112112211221212212122121211122121112112211112121121122212122222111111111111111111111111111", "positions_angstrom": [[6.223, 4.49, 6.372], [5.766, 4.364, 9.453], [9.407, 1.956, 10.442], [2.272, 5.225, 13.774], [6.816, 8.916, 12.979], [1.04, 5.837, 10.238], [1.117, 4.975, 8.893], [9.676, 1.069, 13.261], [10.188, 8.783, 10.997], [4.187, 0.811, 5.722], [7.568, 8.087, 5.824], [6.368, 3.982, 7.9], [7.666, 4.291, 5.624], [4.299, 10.336, 14.199], [9.73, 7.758, 7.305], [4.163, 2.361, 11.042], [4.166, 2.169, 7.916], [6.133, 3.986, 12.359], [9.373, 4.705, 7.559], [6.718, 4.179, 10.812], [2.635, 2.053, 11.496], [1.497, 0.892, 11.439], [4.89, 8.663, 6.177], [0.749, 0.872, 12.887], [5.863, 9.453, 11.755], [7.568, 7.263, 10.62], [5.241, 8.291, 10.763], [6.876, 10.212, 10.708], [3.679, 10.112, 8.015], [10.27, 10.38, 7.032], [7.423, 0.077, 9.213], [9.988, 9.17, 8.046], [6.169, 7.696, 6.632], [6.127, 0.39, 8.197], [6.157, 7.343, 9.778], [0.914, 5.33, 12.941], [9.416, 6.224, 5.275], [9.2, 7.764, 5.77], [9.686, 3.461, 9.932], [1.421, 4.872, 11.46], [2.061, 9.915, 11.011], [8.946, 1.787, 11.991], [1.196, 8.767, 10.259], [8.571, 9.499, 8.723], [10.389, 3.931, 8.571], [0.287, 6.825, 12.729], [8.268, 1.444, 9.426], [4.409, 3.588, 9.983], [1.82, 7.263, 10.304], [5.093, 5.106, 12.986], [9.216, 4.729, 5.929], [3.746, 9.859, 6.395], [6.428, 7.874, 8.256], [5.076, 3.48, 5.767], [2.205, 9.547, 5.855], [0.645, 10.102, 5.699], [0.906, 2.618, 6.03], [0.977, 9.071, 8.666], [0.717, 1.18, 5.227], [5.408, 5.94, 9.5], [3.995, 2.358, 6.296], [5.842, 6.102, 6.334], [2.51, 2.918, 5.904], [4.596, 0.791, 8.678], [4.531, 0.988, 10.245], [0.59, 2.769, 7.65], [10.373, 3.712, 5.353], [0.347, 1.2, 10.324], [10.183, 8.895, 5.004], [7.365, 3.959, 13.42], [5.19, 2.634, 12.273], [4.72, 10.292, 12.592], [9.859, 4.522, 22.174], [3.54, 8.962, 14.508], [8.044, 4.668, 18.186], [1.365, 3.903, 16.324], [1.11, 0.387, 22.467], [6.359, 8.296, 23.564], [2.855, 3.049, 23.566], [6.359, 9.77, 22.175], [2.934, 0.317, 18.349], [10.012, 2.105, 19.941], [6.358, 1.797, 21.981], [7.217, 8.078, 15.755], [4.52, 8.333, 19.884], [4.607, 1.753, 23.939], [1.108, 1.758, 23.939], [4.626, 0.623, 20.334], [6.426, 2.109, 19.847], [9.858, 3.051, 23.566], [2.86, 9.772, 22.18], [9.924, 7.179, 19.758], [6.355, 3.048, 23.566], [4.577, 3.164, 20.155], [1.108, 7.006, 23.94], [9.862, 8.3, 23.568], [4.747, 9.881, 18.633], [2.859, 1.8, 21.981], [5.13, 6.445, 15.544], [4.608, 0.386, 22.466], [4.606, 5.634, 22.459], [8.122, 9.881, 18.743], [6.362, 7.046, 21.977], [4.685, 5.826, 20.316], [8.104, 1.753, 23.937], [1.003, 9.88, 18.307], [8.091, 8.423, 20.201], [2.849, 1.895, 19.811], [8.109, 7.003, 23.933], [1.108, 5.639, 22.463], [6.4, 7.273, 19.866], [1.104, 4.2, 23.993], [6.535, 8.623, 18.23], [8.093, 5.902, 19.989], [3.999, 3.814, 15.489], [4.607, 4.194, 23.987], [2.705, 2.33, 16.216], [8.338, 0.103, 16.358], [9.864, 1.802, 21.983], [2.859, 8.298, 23.566], [1.057, 6.006, 20.428], [6.329, 3.555, 18.295], [1.181, 3.051, 19.649], [8.084, 0.675, 20.352], [8.107, 4.195, 23.989], [8.301, 3.21, 19.771], [9.861, 9.772, 22.179], [9.738, 8.692, 18.35], [6.362, 0.662, 18.426], [6.358, 4.52, 22.174], [2.798, 6.972, 19.898], [7.908, 5.06, 16.108], [4.61, 7.001, 23.933], [2.857, 7.049, 21.979], [9.869, 7.052, 21.98], [1.114, 0.583, 20.309], [8.107, 5.634, 22.462], [6.134, 6.121, 18.099], [2.855, 4.522, 22.178], [8.108, 0.384, 22.466], [4.61, 9.443, 23.991], [8.107, 9.444, 23.992], [1.111, 9.448, 23.996], [4.558, 4.533, 18.668], [5.862, 7.47, 16.825], [9.167, 3.097, 17.312], [0.972, 1.211, 16.543], [7.42, 9.552, 14.73], [3.461, 2.843, 17.966], [9.91, 6.162, 10.38], [10.068, 5.821, 18.159], [2.962, 8.276, 15.992], [9.797, 0.742, 18.396], [10.186, 4.389, 13.459], [1.396, 8.355, 19.572], [1.004, 5.645, 16.711], [2.875, 5.7, 18.348], [9.615, 1.565, 16.442], [4.008, 5.368, 14.565], [2.525, 6.549, 15.88], [3.495, 1.091, 14.849], [9.194, 7.295, 11.659], [1.553, 8.909, 16.751], [9.004, 10.166, 13.713], [5.805, 10.442, 14.95], [8.62, 5.104, 14.381], [9.508, 2.006, 14.596], [8.294, 6.6, 13.341], [4.357, 8.505, 17.081], [10.273, 5.982, 15.448]]}, "structure_after_r2SCAN": {"cell_angstrom": [10.5, 10.5, 29.0], "elements": "Si Si Si O O Si O Si O O O O O Si O Si O Si O O O Si O O Si O O O O O Si Si Si O Si Si O Si O O O O Si O Si O O O O O Si Si O O O Si Si O O O Si O O Si O O O O O O O O O O Hf O Hf Hf Hf O O Hf O O O O O O Hf Hf O Hf Hf O O Hf Hf O O Hf Hf Hf O O O Hf O Hf O Hf Hf O O O O O Hf O O Hf O O O O O O O O O O Hf O O O O O Hf O O Hf O O O Hf Al O O Nb O O O Al O O O Nb O Nb Nb O O Nb O O O Nb O O O O", "tags": "01111111100001010101110111110010001100111110011111000000000100001001011121112222112112211221212212122121211122121112112211112121121122212122222111111111111111111111111111", "positions_angstrom": [[6.223, 4.49, 6.372], [5.823, 4.321, 9.444], [9.475, 1.917, 10.387], [2.488, 5.026, 13.572], [7.043, 8.778, 12.873], [1.151, 5.839, 10.113], [1.144, 4.983, 8.766], [9.781, 0.963, 13.17], [10.313, 8.736, 11.026], [4.187, 0.811, 5.722], [7.568, 8.087, 5.824], [6.368, 3.982, 7.9], [7.666, 4.291, 5.624], [4.553, 10.17, 14.113], [9.73, 7.758, 7.305], [4.224, 2.339, 11.032], [4.166, 2.169, 7.916], [6.279, 3.862, 12.257], [9.373, 4.705, 7.559], [6.846, 4.03, 10.714], [2.693, 2.054, 11.478], [1.585, 0.873, 11.365], [4.89, 8.663, 6.177], [0.856, 0.831, 12.815], [6.054, 9.371, 11.704], [7.698, 7.199, 10.564], [5.375, 8.235, 10.75], [6.972, 10.23, 10.678], [3.679, 10.112, 8.015], [10.27, 10.38, 7.032], [7.45, 0.104, 9.173], [9.988, 9.17, 8.046], [6.169, 7.696, 6.632], [6.127, 0.39, 8.197], [6.268, 7.287, 9.762], [1.112, 5.202, 12.78], [9.416, 6.224, 5.275], [9.2, 7.764, 5.77], [9.753, 3.45, 9.958], [1.576, 4.818, 11.271], [2.167, 9.905, 10.943], [9.01, 1.668, 11.924], [1.279, 8.748, 10.23], [8.571, 9.499, 8.723], [10.389, 3.931, 8.571], [0.446, 6.689, 12.635], [8.33, 1.457, 9.352], [4.462, 3.577, 9.994], [1.937, 7.258, 10.206], [5.301, 5.054, 12.802], [9.216, 4.729, 5.929], [3.746, 9.859, 6.395], [6.428, 7.874, 8.256], [5.076, 3.48, 5.767], [2.205, 9.547, 5.855], [0.645, 10.102, 5.699], [0.906, 2.618, 6.03], [0.977, 9.071, 8.666], [0.717, 1.18, 5.227], [5.502, 5.894, 9.541], [3.995, 2.358, 6.296], [5.842, 6.102, 6.334], [2.51, 2.918, 5.904], [4.596, 0.791, 8.678], [4.564, 0.964, 10.242], [0.59, 2.769, 7.65], [10.373, 3.712, 5.353], [0.425, 1.177, 10.258], [10.183, 8.895, 5.004], [7.514, 3.756, 13.305], [5.284, 2.553, 12.241], [4.949, 10.224, 12.532], [10.215, 4.139, 21.964], [3.8, 8.784, 14.363], [8.365, 4.326, 18.043], [1.576, 3.724, 16.106], [1.466, 0.004, 22.257], [6.714, 7.912, 23.354], [3.21, 2.666, 23.356], [6.714, 9.386, 21.965], [3.263, -0.046, 18.189], [10.329, 1.76, 19.743], [6.714, 1.414, 21.771], [7.519, 7.821, 15.591], [4.86, 7.972, 19.694], [4.962, 1.369, 23.729], [1.464, 1.374, 23.729], [4.975, 0.268, 20.144], [6.752, 1.761, 19.657], [10.214, 2.668, 23.356], [3.216, 9.389, 21.971], [10.28, 6.842, 19.579], [6.711, 2.664, 23.356], [4.901, 2.802, 19.922], [1.464, 6.622, 23.73], [10.217, 7.917, 23.358], [5.082, 9.544, 18.46], [3.215, 1.416, 21.771], [5.445, 6.197, 15.353], [4.964, 0.002, 22.256], [4.962, 5.251, 22.25], [8.458, 9.528, 18.55], [6.717, 6.662, 21.767], [5.03, 5.446, 20.1], [8.46, 1.369, 23.728], [1.333, 9.542, 18.161], [8.424, 8.063, 20.008], [3.178, 1.544, 19.61], [8.465, 6.619, 23.723], [1.464, 5.256, 22.254], [6.733, 6.919, 19.671], [1.46, 3.816, 23.783], [6.86, 8.283, 18.054], [8.434, 5.542, 19.804], [4.269, 3.646, 15.309], [4.963, 3.81, 23.777], [2.945, 2.196, 15.994], [8.642, -0.183, 16.237], [10.22, 1.418, 21.773], [3.215, 7.915, 23.356], [1.416, 5.636, 20.214], [6.67, 3.207, 18.097], [1.514, 2.688, 19.477], [8.442, 0.313, 20.148], [8.462, 3.812, 23.779], [8.601, 2.862, 19.651], [10.217, 9.389, 21.97], [10.081, 8.357, 18.185], [6.692, 0.324, 18.241], [6.713, 4.136, 21.964], [3.147, 6.607, 19.689], [8.28, 4.707, 15.977], [4.966, 6.617, 23.723], [3.213, 6.666, 21.769], [10.225, 6.668, 21.77], [1.446, 0.221, 20.108], [8.463, 5.251, 22.252], [6.462, 5.79, 17.892], [3.211, 4.138, 21.968], [8.464, 0.001, 22.256], [4.966, 9.059, 23.781], [8.463, 9.061, 23.782], [1.466, 9.064, 23.786], [4.892, 4.188, 18.436], [6.178, 7.172, 16.647], [9.565, 2.78, 17.289], [1.27, 0.974, 16.321], [7.663, 9.353, 14.646], [3.739, 2.522, 17.748], [10.026, 6.154, 10.298], [10.393, 5.556, 17.953], [3.273, 8.043, 15.826], [10.142, 0.388, 18.208], [10.415, 4.194, 13.277], [1.736, 7.989, 19.38], [1.262, 5.48, 16.477], [3.255, 5.404, 18.098], [9.927, 1.291, 16.309], [4.227, 5.214, 14.4], [2.846, 6.332, 15.639], [3.734, 0.92, 14.708], [9.314, 7.221, 11.63], [1.831, 8.579, 16.581], [9.204, 10.017, 13.606], [6.038, 10.226, 14.904], [8.843, 4.827, 14.207], [9.603, 1.881, 14.52], [8.468, 6.368, 13.253], [4.67, 8.207, 16.903], [10.531, 5.821, 15.244]]}, "run_times": ["melt and quench of 2 cells with the learned potential PET-MAD, 64 runs (170 atoms): 2,141 to 6,332 s each on 4 vCPUs (AMD EPYC, Intel Xeon).", "r²SCAN relaxation, 128 runs (170 atoms): 119 to 1,205 s each on 16 vCPUs (AMD EPYC, Intel Xeon).", "HSE06 single point, 4 runs (170 atoms): 407 to 812 s each on 16 vCPUs (AMD EPYC)."]}